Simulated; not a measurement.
{"formula": "NaLa2IrO6", "space_group": "P2_1/c", "property": "surface energy and band edges", "of": {"face": "(1 1 -3)", "termination": "O, with 2 O at 0.45 Å beneath it as cut"}, "method": {"name": "r²SCAN on a slab", "program": "dft", "known_error": "Magnets with a gap are untested, and on ten faces of other crystals ionisation energies were on average 0.8 eV too low in r²SCAN and 0.4 eV off in HSE06, and up to 1.7 and 1.1 too low."}, "notes": ["The slab was started in the crystal's magnetic order, and no other was tried at the face.", "The band edges are the crystal's own, and leave out the face's states in the gap.", "The moments are sizes, for each element's outermost atoms, however deep those lie. Each is within a sphere whose radius is about 0.4 of its atom's shortest bond, so a change in that bond at the face changes the value by that alone.", "The cut isn't flat, but goes round some atoms.", "The slab's atoms weren't shaken in DFT, so any distortion that orders the orbitals at the face may have been missed. In our tests with a U on six faces whose ions have a choice of orbitals, shaking lowered two surface energies, by 12 and 23%.", "The slab is bare and stoichiometric. A learned potential (PET-OMat) chose its cut and starting positions, from which r²SCAN relaxed it, with its middle held. A reconstruction may have been missed.", "The values leave out spin–orbit coupling.", "The remaining notes are on the crystal's structure and ground state.", "The magnetic orders were compared without spin–orbit coupling, which is strong on Ir, and can change which is lowest.", "r²SCAN can choose the wrong magnetic order, or give one to a crystal that really has none."], "caution": "Some of these results are doubtful; see the notes after them.", "values": {"surface_energy_J_per_m2": 1.05, "ionisation_energy_eV": 4.48, "electron_affinity_eV": 4.04, "gap_at_face_eV": 0.3, "filled_surface_states_above_valence_top_eV": 0.14, "tensile_surface_stress_averaged_over_directions_N_per_m": 0.1, "outer_atoms_move_out_from_slab_middle_A": {"O": -0.16}, "moment_within_spheres_of_topmost_atoms_μB": {"Ir": {"least": 0.72, "greatest": 1.02}}, "their_moment_within_spheres_in_the_crystal_μB": {"Ir": 0.82}}, "structure": {"cell": {"a": 5.586, "b": 5.924, "c": 9.691, "beta": 123.44}, "sites": [["Na", "2a", 0, 0, 0], ["La", "4e", 0.2293, 0.0663, 0.744], ["Ir", "2d", 0.5, 0, 0.5], ["O", "4e", 0.1552, 0.1763, 0.449], ["O", "4e", 0.2806, 0.7247, 0.4441], ["O", "4e", 0.3666, 0.0398, 0.2635]], "relaxed_in": "r²SCAN", "starting_structure": "a measured one from the Crystallography Open Database", "slab": {"atoms": 240, "thickness_A": 17.0, "surface_cell": {"a": 13.99, "b": 14.35, "gamma": 70.1}}}, "ground_state": {"method": "r²SCAN", "program": "dft", "energy_above_hull_meV_per_atom": 0, "magnetic_order": "antiferromagnetic"}, "notes_on_the_results": {"notes": ["Those differ slightly, which adds to the error of any difference between the runs, and can by itself fail a check.", "HSE06 wasn't run on this slab, and so gives no band edges, but it gives the crystal a gap of 1.65 eV.", "The cut breaks 12.7 La–O (2.38 to 2.90 Å), 6.4 Na–O (2.24 to 2.34 Å) and 2.1 Ir–O (1.99 to 2.00 Å) bonds per nm², for the two new faces together.", "The remaining notes are on the crystal's structure and ground state.", "Without a U, the gap in r²SCAN of a compound with moments on an open d shell can be several times too narrow.", "By the formula's charges, its Ir has four 5d electrons, and in an octahedron spin–orbit coupling usually leaves such an ion with no moment (J = 0). So the real crystal may well have no moments on Ir, and no order of them. In our tests K₂OsBr₆ and Ba₂YIrO₆ kept their moments even with the coupling, though both are really non-magnetic (Warzanowski et al., doi:10.1103/PhysRevB.108.125120, 2023; and Hammerath et al., arXiv:1707.06027, 2017)."]}, "run_times": {"this_property": ["The learned potential PET-OMat, first guess at the structure, which DFT may not use (40 atoms): 8 s on 4 vCPUs (AMD EPYC).", "The learned potential PET-OMat, screening and relaxations of candidate slabs, 6 runs: from 14 s (at most 96 atoms) to 18 min (at most 200 atoms, 10 faces) on 16 vCPUs, summing to 32 min.", "r²SCAN relaxation in a fixed cell, 7 runs (spin-polarised, cell with vacuum): from 77 s (40 atoms, 12 k-points, 9 steps) to 11 min (160 atoms, 4 k-points, 8 steps) on 16 vCPUs (AMD EPYC), summing to 32 min.", "r²SCAN relaxation in a fixed cell (240 atoms, 4 k-points, spin-polarised, cell with vacuum, 7 steps): 24 min on 32 vCPUs (Intel Xeon).", "r²SCAN single point, 16 runs (spin-polarised): from 16 s (40 atoms, 6 k-points, cell with vacuum) to 14 min (240 atoms, 6 k-points, cell with vacuum) on 16 vCPUs, summing to 52 min.", "r²SCAN single point (120 atoms, 50 k-points, spin-polarised, cell with vacuum): 25 min on 32 vCPUs (Intel Xeon).", "r²SCAN single point with band energies, 6 runs (spin-polarised): from 12 s (40 atoms, 16 k-points, bands at 1 k-point) to 47 min (240 atoms, 6 k-points, bands at 14 k-points, cell with vacuum) on 16 vCPUs, summing to 81 min.", "r²SCAN single point (120 atoms, 18 k-points, spin-polarised, cell with vacuum): 1.7 h on 16 vCPUs (AMD EPYC).", "r²SCAN single point, with its SCF unconverged (120 atoms, 50 k-points, spin-polarised, cell with vacuum): 4.5 h on 32 vCPUs (Intel Xeon).", "r²SCAN single point, out of memory, 2 runs (120 atoms, 50 k-points, spin-polarised, cell with vacuum): 2 to 17 s each on 32 vCPUs (Intel Xeon).", "HSE06 single point with band energies (40 atoms, 16 k-points, bands at 2 k-points, spin-polarised): 2.0 min on 32 vCPUs (Intel Xeon).", "HSE06 single point, 3 runs (6 k-points, spin-polarised, cell with vacuum): from 2.7 min (40 atoms) to 15 min (80 atoms) on 16 vCPUs, summing to 23 min.", "Together these used 258 vCPU-hours.", "These runs were for 5 cuts of its faces together."]}}